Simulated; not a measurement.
{"formula": "Nb3IrPt2", "space_group": "P4/mmm", "property": "electric field gradients and quadrupole couplings", "method": {"name": "r²SCAN", "program": "dft", "known_error": "These runs use's own PAW data, which differ from the ground state's."}, "notes": ["The gradients are for atoms at rest. Vzz is the tensor's principal value of largest size. A coupling is the size of eQVzz/h, for the isotope's tabulated quadrupole moment Q (Stone, IAEA, INDC(NDS)-0833, 2021). A site's number counts its element's sites in the structure's order.", "Spin–orbit coupling is left out, which can move the gradients at and beside Ir and Pt. In our tests it moved some heavy elements' by next to nothing, and Bi's in Bi₂Se₃ by over half.", "We haven't compared a gradient at Pt with measurement, so the known error doesn't cover it."], "caution": "Some of these results are doubtful; see the notes after them.", "values": {"sites": {"Nb1": {"Vzz_1e21_V_per_m2": 1.31, "asymmetry": 0.0, "isotope": "93Nb", "quadrupole_coupling_size_MHz": 10.1, "highest_NQR_line_MHz": 1.68}, "Nb2": {"Vzz_1e21_V_per_m2": -1.03, "asymmetry": 0.0, "isotope": "93Nb", "quadrupole_coupling_size_MHz": 8.0, "highest_NQR_line_MHz": 1.33}, "Ir": {"Vzz_1e21_V_per_m2": 1.78, "asymmetry": 0.0, "Vzz_axis": "along c", "isotope": "191Ir", "quadrupole_coupling_size_MHz": 35.2, "highest_NQR_line_MHz": 17.6}, "Pt": {"Vzz_1e21_V_per_m2": -11.0, "asymmetry": 0.0}}}, "structure": {"cell": {"a": 2.821, "c": 12.109}, "sites": [["Nb", "1a", 0, 0, 0], ["Nb", "2g", 0, 0, 0.34], ["Ir", "1d", 0.5, 0.5, 0.5], ["Pt", "2h", 0.5, 0.5, 0.1675]], "relaxed_in": "r²SCAN", "starting_structure": "a calculated one from the Alexandria database"}, "ground_state": {"method": "r²SCAN", "program": "dft", "energy_above_hull_meV_per_atom": 0, "magnetic_order": "none"}, "notes_on_the_results": {"notes": ["At Ir, a coarser mesh of k-points changes the gradient by 19%.", "By Löwdin's projections in the DFT code, Ir's d orbitals hold 7.86 electrons, and dxy + dx²−y² − (dxz + dyz)/2 − dz² is +0.05, with z along the axis of Vzz. These counts move charge from anions to cations, so they compare only between sites with like neighbours, and to about 0.03 electron. A positive imbalance makes Vzz more positive, but uneven p orbitals, which aren't counted, often outweigh it.", "The gradient at Pt is what is left of large parts that cancel.", "The gradient at Ir is less sure than the known error says.", "At Nb1, Nb2 and Pt, a coarser mesh of k-points may change the gradient by up to a quarter, or by 0.04 × 10²¹ V/m² where it is small."]}, "run_times": {"this_property": ["r²SCAN single point with electric field gradients (6 atoms, 4,096 k-points): 62 s on 4 vCPUs (Intel Xeon).", "r²SCAN single point with electric field gradients on a coarser k-mesh as a check (6 atoms, 1,936 k-points): 25 s on 4 vCPUs (Intel Xeon).", "r²SCAN single point (6 atoms, 900 k-points): 19 s on 4 vCPUs (AMD EPYC).", "Together these used 7.1 vCPU-minutes."]}}